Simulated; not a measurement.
{"formula": "Na2MgPaTe4", "space_group": "P2/m", "property": "electric field gradients and quadrupole couplings", "method": {"name": "r²SCAN+rVV10", "program": "dft", "known_error": "In our tests on 74 crystals, none a known magnet or with a U, 83 quadrupole couplings lay typically 10% from the measured ones, but small ones can be far off, and in four salts with nearly degenerate d orbitals Fe's Mössbauer splittings were mostly 1.6 to 3 times too large."}, "notes": ["The gradients are for atoms at rest. Vzz is the tensor's principal value of largest size. A coupling is the size of eQVzz/h, for the isotope's tabulated quadrupole moment Q (Stone, IAEA, INDC(NDS)-0833, 2021). A site's number counts its element's sites in the structure's order.", "Spin–orbit coupling is left out, which can move the gradients at and beside Pa and Te. In our tests it moved some heavy elements' by next to nothing, and Bi's in Bi₂Se₃ by over half.", "The gradients are those of the magnetic state, whose order, uneven filling of the orbitals or slight distortion can give a site a gradient or an asymmetry that the structure's symmetry forbids. Where it makes a site's atoms differ, the largest is given. An NQR line leaves out the hyperfine field of that order, which would split it.", "The remaining notes are on the crystal's structure and ground state.", "A partly filled 5f shell has several states in r²SCAN, and a calculation can end in one that is up to 0.1 eV per atom above the lowest, with another gap and another ranking of the magnetic orders.", "Spin–orbit coupling, which is left out, splits the 5f bands of protactinium, and may change the band gap markedly.", "With moments on an open 5f shell, the gap in r²SCAN+rVV10 was typically one to two thirds of HSE06's in our tests, both without spin–orbit coupling, which may narrow them.", "r²SCAN+rVV10 can choose the wrong magnetic order, or give one to a crystal that really has none."], "caution": "The crystal's structure or ground state is in some doubt; see the notes after the results.", "structure": {"cell": {"a": 7.515, "b": 4.404, "c": 7.837, "beta": 108.95}, "sites": [["Na", "1a", 0, 0, 0], ["Na", "1e", 0.5, 0.5, 0], ["Mg", "1f", 0, 0.5, 0.5], ["Pa", "1g", 0.5, 0, 0.5], ["Te", "2m", 0.2344, 0, 0.7249], ["Te", "2n", 0.2503, 0.5, 0.2614]], "relaxed_in": "r²SCAN+rVV10", "starting_structure": "a calculated one from the Alexandria database"}, "values": {"sites": {"Na1": {"Vzz_1e21_V_per_m2": -0.191, "asymmetry": 0.23, "Vzz_axis": "at 73° to its shortest bond (to Te)", "isotope": "23Na", "quadrupole_coupling_size_MHz": 0.481, "highest_NQR_line_MHz": 0.243}, "Na2": {"Vzz_1e21_V_per_m2": -0.119, "asymmetry": 0.29, "Vzz_axis": "at 40° to its shortest bond (to Te)", "isotope": "23Na", "quadrupole_coupling_size_MHz": 0.3, "highest_NQR_line_MHz": 0.152}, "Mg": {"Vzz_1e21_V_per_m2": 0.52, "asymmetry": 0.28, "isotope": "25Mg", "quadrupole_coupling_size_MHz": 2.49, "highest_NQR_line_MHz": 0.736}, "Pa": {"Vzz_1e21_V_per_m2": null}, "Te1": {"Vzz_1e21_V_per_m2": -7.09, "asymmetry": 0.43}, "Te2": {"Vzz_1e21_V_per_m2": 2.17, "asymmetry": 0.27}}}, "ground_state": {"method": "r²SCAN+rVV10", "program": "dft", "energy_above_hull_meV_per_atom": null, "magnetic_order": "antiferromagnetic"}, "notes_on_the_results": {"notes": ["In 10²¹ V/m², Vzz comes out as −9.85 (asymmetry 0.28) at Pa. That isn't given as a value, since the f shell may be partly filled, and this calculation can't be relied on for which of its orbitals are filled.", "The remaining notes are on the crystal's structure and ground state.", "The ground state's moments on protactinium are the spins alone, without the orbital moments that spin–orbit coupling brings. The real moments on protactinium, and their order, may be quite different, or they may vanish.", "The f electrons can settle in several states here, and a plain start needn't reach the lowest. So after a first relaxation and search of the magnetic orders, the DFT code searched for it, on coarse settings and with no symmetry imposed. The r²SCAN+rVV10 structure and order were then found again, starting from that search's orbitals. A lower state may still exist, as in a larger cell. The crystal isn't compared with competing phases, since their orbitals weren't searched in that way. The ground state wasn't run with spin–orbit coupling, since such a run can't be started from chosen orbitals here."]}, "run_times": {"this_property": ["r²SCAN+rVV10 single point with electric field gradients (16 atoms, 90 k-points, spin-polarised): 6.8 min on 4 vCPUs (Intel Xeon)."]}}